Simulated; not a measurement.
{"formula": "InTe", "space_group": "Fm-3m", "property": "relaxed structure and ground state", "method": {"name": "MS2", "program": "VASP 6.6.1", "in_general": "The crystal is relaxed with density functional theory in VASP, a plane-wave PAW code, using MS2, a meta-GGA functional, with spin. DFT starts from a learned potential's guess (PET-MAD or PET-OMat) where that lies near the starting structure, and from the starting structure too where the guess goes far. A few collinear magnetic orders are tried wherever a moment survives, and the relaxation keeps the starting symmetry unless such an order lowers it. All this is at 0 K, for perfectly ordered crystals, without zero-point energy, spin–orbit coupling, a Hubbard U or long-range dispersion forces. VASP gives the energies, forces and stresses, and our own optimiser moves the atoms and the cell, with the stress corrected for the finite cutoff. In our tests, runs on one structure settled in states up to 0.17 eV per atom apart, and volumes were up to 8% too small."}, "structure": {"cell": {"a": 6.157}, "sites": [["In", "4a", 0, 0, 0], ["Te", "4b", 0.5, 0.5, 0.5]], "relaxed_in": "MS2", "starting_structure": "a measured one from the Crystallography Open Database", "before_relaxation": {"space_group": "Fm-3m", "cell": {"a": 6.16}, "sites": [["In", "4a", 0, 0, 0], ["Te", "4b", 0.5, 0.5, 0.5]]}}, "values": {"volume_Å3_per_atom": 29.18, "density_g_per_cm3": 6.9, "formation_energy_eV_per_atom": -0.282, "band_gap_eV": 0.0, "magnetic_order": "none"}, "measured": ["Measured at an unlisted temperature: a = 6.160 Å (Science 147, 1569, 1965; COD 1539306). That crystal was made under high pressure. The relaxed volume is 0.1% smaller."], "notes_on_the_results": {"notes": ["Relaxed InTe: space group Fm-3m, 2 atoms in the primitive cell, 29.18 Å³ per atom, 6.90 g/cm³", "Neighbours: In has 6 Te at 3.08 Å [InTe₆ octahedron]. Te has 6 In at 3.08 Å.", "Formation energy: −0.282 eV per atom, from tetragonal In (space group I4/mmm) and trigonal Te (space group P3_121).", "Magnetism: no moments survive from a start with parallel spins.", "Band gap (MS2): none, so it is a metal. The density of states at the Fermi level, averaged over about 0.1 eV, is 0.47 per eV per atom."]}, "run_times": {"this_calculation": ["VASP, MS2 single point (2 atoms, 4×4×4 k-mesh, spin-polarised, light settings): 27 s on 4 vCPUs (AMD EPYC).", "The learned potential PET-OMat, finite-difference Hessian to precondition DFT's relaxation, 2 runs (2 atoms): 7 to 9 s each on 4 vCPUs.", "VASP, MS2 relaxation, 2 runs (2 atoms, 3 steps): 70 s (9×9×9 k-mesh) and 1.8 min (12×12×12 k-mesh) on 4 vCPUs (Intel Xeon).", "VASP, MS2 single point with band energies (2 atoms, 9×9×9 k-mesh, bands at 72 k-points): 66 s on 4 vCPUs (Intel Xeon).", "Together these used 19 vCPU-minutes."]}}